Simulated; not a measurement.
{"formula": "Zr3Sb", "space_group": "I-4", "property": "Bader charges", "method": {"name": "r²SCAN, with Bader's analysis of the density", "program": "our DFT code", "known_error": "In our tests on over 100 crystals, our DFT code's and VASP's mean charges of an element differed by 0.01 e in the median, and by about 0.3 e at most, in perchlorates, where our DFT code's match a calculation with all the electrons."}, "notes": ["Sites are numbered by element in the order of the structure's list, and are given only where an element's atoms differ by 0.05 e or more.", "A Bader charge is not an oxidation state: in a salt it's usually smaller, and in an alloy it also counts how the atoms share the space.", "Our own script averages the atoms' charges, and gives any maximum of the density on a bond between two like atoms of a non-metal or metalloid to those atoms.", "Electrons between the atoms, as in an electride, count as an atom's unless the density has a maximum there.", "The values leave out spin–orbit coupling."], "caution": "The crystal's structure or ground state is in some doubt; see the notes after the results.", "structure": {"cell": {"a": 11.403, "c": 5.71}, "sites": [["Zr", "8g", 0.0257, 0.1423, 0.2243], ["Zr", "8g", 0.0804, 0.6063, 0.039], ["Zr", "8g", 0.1835, 0.7158, 0.4881], ["Sb", "8g", 0.0362, 0.21, 0.7217]], "relaxed_in": "r²SCAN", "starting_structure": "a calculated one from the Materials Project"}, "values": {"mean_charges_e": {"Zr": 0.65, "Sb": -1.94}, "charges_of_unlike_sites_e": {"Zr1": 0.86, "Zr2": 0.51, "Zr3": 0.56}, "mean_basin_volumes_Å3": {"Zr": 20.5, "Sb": 31.3}}, "ground_state": {"method": "r²SCAN", "program": "our DFT code", "energy_above_hull_meV_per_atom": 0, "magnetic_order": "none"}, "notes_on_the_results": {"notes": ["The remaining notes are on the crystal's structure and ground state.", "Only estimates put some other structures of this formula higher, so one may still be lower. They rest partly on a stored DFT result in our DFT code's r²SCAN+rVV10, shifted by a fit to the scale of our DFT code's r²SCAN, and partly on a structure that a learned potential relaxed, and DFT didn't."]}, "run_times": {"this_property": ["Our DFT code, r²SCAN single point with Bader charges (16 atoms, 320 k-points): 28 s on 16 vCPUs (AMD EPYC)."]}}